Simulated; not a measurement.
{"formula": "MoO3", "space_group": "P2_1/c", "property": "band gap under pressure", "method": {"name": "r²SCAN, from cells of slightly less and more volume with the shape and atoms relaxed, at 0 K", "program": "dft", "known_error": "In our tests of r²SCAN on nine mostly stiff crystals without moments, the gap's dE/d ln V was on average 1.0 eV from the measured one and its dE/dP 7 meV per GPa, though a soft crystal's error per GPa can be many times that."}, "notes": ["The remaining notes are on the crystal's structure and ground state.", "A crystal with this formula and space group has been made, but this one began from another, predicted structure, and needn't have the same arrangement of atoms.", "The gap in r²SCAN is typically 20 to 30% too narrow, by our tests."], "structure": {"cell": {"a": 5.53, "b": 5.484, "c": 7.183, "beta": 91.26}, "sites": [["Mo", "4e", 0.2437, 0.1665, 0.2411], ["O", "4e", 0.0238, 0.505, 0.2846], ["O", "4e", 0.2537, 0.1884, 0.5033], ["O", "4e", 0.4597, 0.5574, 0.7151]], "relaxed_in": "r²SCAN", "starting_structure": "a guess, made by putting other elements into another crystal's structure, and relaxing or resizing it with learned potentials"}, "values": {"gap_slope_with_pressure_meV_per_GPa": 123, "gap_slope_with_log_volume_eV": -3.11, "least_direct_gap_slope_with_log_volume_eV": -3.11, "hydrostatic_bulk_modulus_GPa": 25.2}, "ground_state": {"method": "r²SCAN", "program": "dft", "energy_above_hull_meV_per_atom": 0, "band_gap_eV": 2.15, "magnetic_order": "none"}, "notes_on_the_results": {"notes": ["With 2% less and more volume (steps of 0.02 in ln V), and the shape and atoms relaxed, the pressure changes by +0.54 and −0.47 GPa, which is a bulk modulus of 25.2 GPa. Each 1% of volume changes a by 0.29%, b by 0.51% and c by 0.20%, and the angles too.", "The r²SCAN gap changes by +59 meV when squeezed and by −65 meV when stretched, so dE/d ln V is −3.11 eV and dE/dP is 123.2 meV per GPa.", "The gap stays direct, so the least direct gap has nearly the same slope."]}, "run_times": {"this_property": ["r²SCAN relaxation in a fixed cell, 7 runs (16 atoms, 200 k-points): from 11 s (2 steps) to 23 s (6 steps) on 16 vCPUs (AMD EPYC), summing to 2.1 min.", "r²SCAN single point with band energies, 3 runs (16 atoms, bands at 53 k-points): from 6 s to 7 s (both of those: 48 k-points) on 16 vCPUs (AMD EPYC), summing to 20 s.", "Together these used 39 vCPU-minutes."]}}